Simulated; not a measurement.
{"formula": "Co2Sc2O7", "space_group": "I4_1/a", "property": "Bader charges", "method": {"name": "r²SCAN+U (U = 2.3 eV on Co), with Bader's analysis of the density", "program": "our DFT code", "known_error": "In our tests on over 100 crystals, our DFT code's and VASP's mean charges of an element differed by 0.01 e in the median, and by about 0.3 e at most, in perchlorates, where our DFT code's match a calculation with all the electrons."}, "notes": ["Sites are numbered by element in the order of the structure's list, and are given only where an element's atoms differ by 0.05 e or more.", "A Bader charge is not an oxidation state: in a salt it's usually smaller, and in an alloy it also counts how the atoms share the space.", "Our own script averages the atoms' charges, and gives any maximum of the density on a bond between two like atoms of a non-metal or metalloid to those atoms.", "The remaining notes are on the crystal's structure and ground state.", "In our tests on oxides, the gap in r²SCAN with a U missed measured ones by 0.5 eV on average, and was about as often too wide as too narrow.", "r²SCAN+U can choose the wrong magnetic order, or give one to a crystal that really has none.", "With a U, an order of the d orbitals can distort a crystal far more than it really does."], "values": {"mean_charges_e": {"Co": 1.72, "Sc": 2.14, "O": -1.1}, "charges_of_unlike_sites_e": {"O1": -1.36, "O2": -1.05, "O3": -1.06}, "mean_basin_volumes_Å3": {"Co": 6.7, "Sc": 8.3, "O": 10.9}}, "structure": {"origin_choice": 2, "cell": {"a": 6.701, "c": 9.494}, "sites": [["Co", "8c", 0, 0, 0], ["Sc", "8d", 0, 0, 0.5], ["O", "4b", 0, 0.25, 0.625], ["O", "8e", 0, 0.25, 0.3335], ["O", "16f", 0.2087, 0.0404, 0.1281]], "relaxed_in": "r²SCAN+U (U = 2.3 eV on Co)", "starting_structure": "a guess, made by putting other elements into another crystal's structure, and relaxing or resizing it with learned potentials"}, "ground_state": {"method": "r²SCAN+U", "program": "our DFT code", "energy_above_hull_meV_per_atom": 67, "magnetic_order": "antiferromagnetic"}, "notes_on_the_results": {"notes": ["The remaining notes are on the crystal's structure and ground state.", "The crystal's structure is within 0.1 Å of space group Fd-3m.", "The crystal's relaxation began in space group Fd-3m with 22 atoms in the primitive cell, and didn't keep that symmetry."]}, "run_times": {"this_property": ["Our DFT code, r²SCAN+U single point with Bader charges (22 atoms, 192 k-points, spin-polarised): 2.3 min on 16 vCPUs (AMD EPYC)."]}}